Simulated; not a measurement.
{"formula": "FrZnAmSe3", "space_group": "Cmcm", "property": "electric field gradients and quadrupole couplings", "method": {"name": "r²SCAN+rVV10", "program": "dft", "known_error": "In our tests on 74 crystals, none a known magnet or with a U, 83 quadrupole couplings lay typically 10% from the measured ones, but small ones can be far off, and in four salts with nearly degenerate d orbitals Fe's Mössbauer splittings were mostly 1.6 to 3 times too large."}, "notes": ["The gradients are for atoms at rest. Vzz is the tensor's principal value of largest size. A coupling is the size of eQVzz/h, for the isotope's tabulated quadrupole moment Q (Stone, IAEA, INDC(NDS)-0833, 2021). A site's number counts its element's sites in the structure's order.", "Spin–orbit coupling is left out, which can move the gradients at and beside Am. In our tests it moved some heavy elements' by next to nothing, and Bi's in Bi₂Se₃ by over half.", "We haven't compared a gradient at Fr with measurement, so the known error doesn't cover it.", "The gradients are those of the magnetic state, whose order, uneven filling of the orbitals or slight distortion can give a site a gradient or an asymmetry that the structure's symmetry forbids. Where it makes a site's atoms differ, the largest is given. An NQR line leaves out the hyperfine field of that order, which would split it.", "The remaining notes are on the crystal's structure and ground state.", "Nearly all the compounds of Am and Fr from which the hull is built are copies of like elements' compounds, so a missing competing phase is likelier than usual.", "A partly filled 5f shell has several states in r²SCAN, and a calculation can end in one that is up to 0.1 eV per atom above the lowest, with another gap and another ranking of the magnetic orders. In our tests, r²SCAN's volumes for metals with moments on americium ran from 4 to 15% too large. In our tests against measurement, r²SCAN bound trivalent americium too weakly, by about 0.8 eV for each Am atom, and tetravalent by 0.4. So it can make americium divalent where it really isn't.", "The ground state's moments on americium are the spins alone, without the orbital moments that spin–orbit coupling brings. In trivalent americium, the usual kind, the orbital moment cancels the spin, so americium may really have no moment.", "DFT can miss strong correlation in the 5f bands of americium, so the real states at the Fermi level may be quite different.", "r²SCAN+rVV10 can give a metal moments that are too large, or that the real one lacks, and can choose the wrong order."], "caution": "Some of these results are doubtful; see the notes after them.", "values": {"sites": {"Fr": {"Vzz_1e21_V_per_m2": 13.0, "asymmetry": 0.7}, "Zn": {"Vzz_1e21_V_per_m2": -3.71, "asymmetry": 0.04, "Vzz_axis": "along c", "isotope": "67Zn", "quadrupole_coupling_size_MHz": 10.9, "highest_NQR_line_MHz": 3.28}, "Am": {"Vzz_1e21_V_per_m2": null}, "Se1": {"Vzz_1e21_V_per_m2": -13.2, "asymmetry": 0.99}, "Se2": {"Vzz_1e21_V_per_m2": 13.2, "asymmetry": 0.07}}}, "structure": {"cell": {"a": 4.216, "b": 15.952, "c": 11.212}, "sites": [["Fr", "4c", 0, 0.2606, 0.25], ["Zn", "4c", 0, 0.5396, 0.25], ["Am", "4a", 0, 0, 0], ["Se", "4c", 0, 0.9484, 0.25], ["Se", "8f", 0, 0.3824, 0.5633]], "relaxed_in": "r²SCAN+rVV10", "starting_structure": "a guess, made by putting other elements into another crystal's structure, with its cell estimated from like compounds, by learned potentials and a fit to DFT's volumes"}, "ground_state": {"method": "r²SCAN+rVV10", "program": "dft", "energy_above_hull_meV_per_atom": 0, "magnetic_order": "ferromagnetic", "kind_of_order_is_decided_in_this_method": false}, "notes_on_the_results": {"notes": ["In 10²¹ V/m², Vzz comes out as +7.46 (asymmetry 0.57) at Am. That isn't given as a value, since the f shell may be partly filled, and this calculation can't be relied on for which of its orbitals are filled.", "At Fr, Se1 and Se2, a coarser mesh of k-points may change the gradient by up to a quarter, or by 0.04 × 10²¹ V/m² where it is small.", "Where the asymmetry is near 1, Vzz's sign and axis say little.", "The remaining notes are on the crystal's structure and ground state.", "The magnetic order is undecided, since the lowest states are too close to rank with confidence.", "Spin–orbit coupling takes the ground state's density of states at the Fermi level from 0.38 to 0.47 per eV per atom."]}, "run_times": {"this_property": ["r²SCAN+rVV10 single point with electric field gradients, 2 runs (12 atoms, spin-polarised): 1.8 min (288 k-points) and 2.3 min (480 k-points) on 16 vCPUs (Intel Xeon)."]}}